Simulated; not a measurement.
{"material": "amorphous Ta₀.₉Nb₀.₁O₂.₅ on 4H-SiC", "family": "amorphous insulators on GaN and silicon carbide", "design": {"channel": "4H-SiC", "host": "Ta", "guest": "Nb", "share": 0.1, "nitrogen": 0}, "what": "one periodic stack of amorphous Ta₀.₉Nb₀.₁O₂.₅ and 4H-SiC(0001), with two interfaces", "formula": "Nb3Ta23C120H24O77Si120", "method": "Quenched from the melt with the learned potential PET-MAD, and partly relaxed in r²SCAN with the channel's inner planes held. The barriers use this stack's line-up, HSE06 edges for the channel, and dielectric-dependent PBE0 edges for the vibrating glass. The channel is two mirrored halves, whose backs are capped with hydrogen and face each other across a gap.", "check_against_measurements": {"summary": "Barriers for holes were compared with 18 photoemission values from three groups, mostly of simple oxides on GaN. A change of insulator within one group's values was 0.63 eV off, against 1.03 eV for predicting no change, but among the metal oxides alone it was hardly better than predicting no change. Barriers for electrons failed the same check (1.6 eV off, no better than no change), and oxynitrides, the interface's own dipole and the other properties are unchecked.", "properties": {"barrier for holes": {"bar": "missed, with an error in a change of 0.63 eV, where 0.5 was allowed and predicting no change gives 1.03", "least_change_taken_as_resolved": "0.65 eV"}}, "failed": {"barrier for electrons": "an error in a change of 1.63 eV, against a bar of 0.50 and 1.60 for predicting no change"}}, "known_limit": "Against 12 measured cases on GaN and SiC, ten of this method's conduction edges were within about 0.8 eV, as often high as low. MgO's was about 3 eV too low, and that of an oxide of Al and Ti 1.5 eV too high. So a change in the barrier for electrons between insulators was no better than predicting none.", "caveats": ["By our own rule, a cell is partly crystallised if its cations' strongest Bragg peak is over half a perfect crystal's. Glassy ones have 0.15 to 0.4 of it, and some lie between.", "The hybrid's gaps of these glasses can miss those of real films by about 2 eV either way. Silica's is 9.9 eV against a measured 8.9 (Afanas'ev and Stesmans, 2000), and MgO's barriers on GaN are 2.3 eV for holes and 0.1 for electrons, against a measured 1.2 and 2.8 (Supardan and colleagues, 2019)."], "quench_ps": 13.8, "partly_crystallised": false, "strongest_bragg_peak_of_the_cations": 0.387, "barriers_ev": {"electrons": 0.134, "holes": 2.179}, "r2scan_gap_at_one_k_point_ev": 2.046, "largest_force_left_ev_angstrom": 0.072, "structure_from_learned_potential": {"lattice_angstrom": [[9.228, 5.328, 0.0], [-9.228, 5.328, 0.0], [0.0, 0.0, 45.278]], "sites_fractional": [["Si", 0.0007, 0.5068, 0.6045], ["Si", 0.1696, 0.8393, 0.6051], ["Si", 0.9965, 0.0039, 0.6062], ["Si", 0.1678, 0.3382, 0.6053], ["Si", 0.3316, 0.669, 0.605], ["Si", 0.3327, 0.1686, 0.6061], ["Si", 0.4979, 0.5053, 0.6061], ["Si", 0.6691, 0.8411, 0.6066], ["Si", 0.4986, 0.0054, 0.6063], ["Si", 0.6696, 0.3388, 0.6052], ["Si", 0.8337, 0.6706, 0.6047], ["Si", 0.8339, 0.1702, 0.6047], ["C", 0.1674, 0.6715, 0.5911], ["C", 0.3339, 0.0044, 0.591], ["C", 0.1663, 0.1697, 0.5925], ["C", 0.3331, 0.5039, 0.5908], ["C", 0.4998, 0.8374, 0.5929], ["C", 0.5001, 0.3375, 0.5928], ["C", 0.6661, 0.6714, 0.5925], ["C", 0.8328, 0.0036, 0.5906], ["C", 0.6661, 0.1698, 0.5919], ["C", 0.8341, 0.504, 0.5905], ["C", 0.0014, 0.8384, 0.5922], ["C", 0.0008, 0.3385, 0.5919], ["Si", 0.1668, 0.6675, 0.5495], ["Si", 0.3334, 0.0007, 0.5497], ["Si", 0.1665, 0.1669, 0.5502], ["Si", 0.3334, 0.5007, 0.5496], ["Si", 0.5002, 0.8342, 0.5503], ["Si", 0.4998, 0.334, 0.5503], ["Si", 0.6663, 0.6676, 0.5502], ["Si", 0.8331, 0.0003, 0.5496], ["Si", 0.6662, 0.1668, 0.5499], ["Si", 0.8334, 0.5005, 0.5493], ["Si", 0.0003, 0.8344, 0.5501], ["Si", 0.0002, 0.3342, 0.5498], ["C", 0.1667, 0.5, 0.5359], ["C", 0.3333, 0.8333, 0.5359], ["C", 0.1667, 1.0, 0.5359], ["C", 0.3333, 0.3333, 0.5359], ["C", 0.5, 0.6667, 0.5359], ["C", 0.5, 0.1667, 0.5359], ["C", 0.6667, 0.5, 0.5359], ["C", 0.8333, 0.8333, 0.5359], ["C", 0.6667, 1.0, 0.5359], ["C", 0.8333, 0.3333, 0.5359], ["C", 0.0, 0.6667, 0.5359], ["C", 0.0, 0.1667, 0.5359], ["Si", 0.1667, 0.5, 0.494], ["Si", 0.3333, 0.8333, 0.494], ["Si", 0.1667, 1.0, 0.494], ["Si", 0.3333, 0.3333, 0.494], ["Si", 0.5, 0.6667, 0.494], ["Si", 0.5, 0.1667, 0.494], ["Si", 0.6667, 0.5, 0.494], ["Si", 0.8333, 0.8333, 0.494], ["Si", 0.6667, 1.0, 0.494], ["Si", 0.8333, 0.3333, 0.494], ["Si", 0.0, 0.6667, 0.494], ["Si", 0.0, 0.1667, 0.494], ["C", 0.1667, 0.6667, 0.4801], ["C", 0.3333, 0.0, 0.4801], ["C", 0.1667, 0.1667, 0.4801], ["C", 0.3333, 0.5, 0.4801], ["C", 0.5, 0.8333, 0.4801], ["C", 0.5, 0.3333, 0.4801], ["C", 0.6667, 0.6667, 0.4801], ["C", 0.8333, 0.0, 0.4801], ["C", 0.6667, 0.1667, 0.4801], ["C", 0.8333, 0.5, 0.4801], ["C", 0.0, 0.8333, 0.4801], ["C", 0.0, 0.3333, 0.4801], ["Si", 0.1667, 0.6667, 0.4384], ["Si", 0.3333, 0.0, 0.4384], ["Si", 0.1667, 0.1667, 0.4384], ["Si", 0.3333, 0.5, 0.4384], ["Si", 0.5, 0.8333, 0.4384], ["Si", 0.5, 0.3333, 0.4384], ["Si", 0.6667, 0.6667, 0.4384], ["Si", 0.8333, 0.0, 0.4384], ["Si", 0.6667, 0.1667, 0.4384], ["Si", 0.8333, 0.5, 0.4384], ["Si", 0.0, 0.8333, 0.4384], ["Si", 0.0, 0.3333, 0.4384], ["C", 1.0, 0.5, 0.4246], ["C", 0.1667, 0.8333, 0.4246], ["C", 0.0, 0.0, 0.4246], ["C", 0.1667, 0.3333, 0.4246], ["C", 0.3333, 0.6667, 0.4246], ["C", 0.3333, 0.1667, 0.4246], ["C", 0.5, 0.5, 0.4246], ["C", 0.6667, 0.8333, 0.4246], ["C", 0.5, 1.0, 0.4246], ["C", 0.6667, 0.3333, 0.4246], ["C", 0.8333, 0.6667, 0.4246], ["C", 0.8333, 0.1667, 0.4246], ["Si", 1.0, 0.5, 0.3828], ["Si", 0.1667, 0.8333, 0.3828], ["Si", 0.0, 0.0, 0.3828], ["Si", 0.1667, 0.3333, 0.3828], ["Si", 0.3333, 0.6667, 0.3828], ["Si", 0.3333, 0.1667, 0.3828], ["Si", 0.5, 0.5, 0.3828], ["Si", 0.6667, 0.8333, 0.3828], ["Si", 0.5, 1.0, 0.3828], ["Si", 0.6667, 0.3333, 0.3828], ["Si", 0.8333, 0.6667, 0.3828], ["Si", 0.8333, 0.1667, 0.3828], ["C", 0.1667, 0.6667, 0.3689], ["C", 0.3333, 0.0, 0.3689], ["C", 0.1667, 0.1667, 0.3689], ["C", 0.3333, 0.5, 0.3689], ["C", 0.5, 0.8333, 0.3689], ["C", 0.5, 0.3333, 0.3689], ["C", 0.6667, 0.6667, 0.3689], ["C", 0.8333, 0.0, 0.3689], ["C", 0.6667, 0.1667, 0.3689], ["C", 0.8333, 0.5, 0.3689], ["C", 0.0, 0.8333, 0.3689], ["C", 0.0, 0.3333, 0.3689], ["H", 0.1667, 0.6667, 0.3452], ["H", 0.3333, 0.0, 0.3452], ["H", 0.1667, 0.1667, 0.3452], ["H", 0.3333, 0.5, 0.3452], ["H", 0.5, 0.8333, 0.3452], ["H", 0.5, 0.3333, 0.3452], ["H", 0.6667, 0.6667, 0.3452], ["H", 0.8333, 0.0, 0.3452], ["H", 0.6667, 0.1667, 0.3452], ["H", 0.8333, 0.5, 0.3452], ["H", 0.0, 0.8333, 0.3452], ["H", 0.0, 0.3333, 0.3452], ["Si", 0.0009, 0.499, 0.0001], ["Si", 0.1659, 0.8311, 0.001], ["Si", 0.0049, 0.0016, 0.0006], ["Si", 0.1648, 0.3304, 0.0002], ["Si", 0.3306, 0.6657, 0.0005], ["Si", 0.3314, 0.169, 0.0019], ["Si", 0.5043, 0.5027, 0.0006], ["Si", 0.6648, 0.8298, 0.999], ["Si", 0.5022, 0.9988, 0.0005], ["Si", 0.6616, 0.3297, 0.998], ["Si", 0.8372, 0.6744, 0.0009], ["Si", 0.8345, 0.169, 0.0008], ["C", 0.1652, 0.6654, 0.0148], ["C", 0.3343, 1.0, 0.0133], ["C", 0.1653, 0.1677, 0.0156], ["C", 0.3333, 0.4989, 0.013], ["C", 0.4997, 0.8315, 0.0138], ["C", 0.5009, 0.3345, 0.0142], ["C", 0.6687, 0.6685, 0.0148], ["C", 0.8332, 0.9989, 0.0125], ["C", 0.6664, 0.167, 0.0138], ["C", 0.8319, 0.5, 0.0119], ["C", 0.0035, 0.8359, 0.0152], ["C", 0.0012, 0.3342, 0.0145], ["Si", 0.1662, 0.6663, 0.0559], ["Si", 0.3335, 0.9998, 0.0555], ["Si", 0.1661, 0.167, 0.0563], ["Si", 0.3332, 0.4996, 0.0553], ["Si", 0.5002, 0.8329, 0.0555], ["Si", 0.5007, 0.3339, 0.0556], ["Si", 0.6671, 0.6672, 0.0559], ["Si", 0.8331, 0.9995, 0.055], ["Si", 0.6665, 0.167, 0.0555], ["Si", 0.8327, 0.4997, 0.0548], ["Si", 0.0006, 0.8338, 0.0561], ["Si", 0.0005, 0.3336, 0.0558], ["C", 0.1667, 0.5, 0.0694], ["C", 0.3333, 0.8333, 0.0694], ["C", 0.1667, 1.0, 0.0694], ["C", 0.3333, 0.3333, 0.0694], ["C", 0.5, 0.6667, 0.0694], ["C", 0.5, 0.1667, 0.0694], ["C", 0.6667, 0.5, 0.0694], ["C", 0.8333, 0.8333, 0.0694], ["C", 0.6667, 1.0, 0.0694], ["C", 0.8333, 0.3333, 0.0694], ["C", 0.0, 0.6667, 0.0694], ["C", 0.0, 0.1667, 0.0694], ["Si", 0.1667, 0.5, 0.1112], ["Si", 0.3333, 0.8333, 0.1112], ["Si", 0.1667, 1.0, 0.1112], ["Si", 0.3333, 0.3333, 0.1112], ["Si", 0.5, 0.6667, 0.1112], ["Si", 0.5, 0.1667, 0.1112], ["Si", 0.6667, 0.5, 0.1112], ["Si", 0.8333, 0.8333, 0.1112], ["Si", 0.6667, 1.0, 0.1112], ["Si", 0.8333, 0.3333, 0.1112], ["Si", 0.0, 0.6667, 0.1112], ["Si", 0.0, 0.1667, 0.1112], ["C", 0.1667, 0.6667, 0.1251], ["C", 0.3333, 0.0, 0.1251], ["C", 0.1667, 0.1667, 0.1251], ["C", 0.3333, 0.5, 0.1251], ["C", 0.5, 0.8333, 0.1251], ["C", 0.5, 0.3333, 0.1251], ["C", 0.6667, 0.6667, 0.1251], ["C", 0.8333, 0.0, 0.1251], ["C", 0.6667, 0.1667, 0.1251], ["C", 0.8333, 0.5, 0.1251], ["C", 0.0, 0.8333, 0.1251], ["C", 0.0, 0.3333, 0.1251], ["Si", 0.1667, 0.6667, 0.1668], ["Si", 0.3333, 0.0, 0.1668], ["Si", 0.1667, 0.1667, 0.1668], ["Si", 0.3333, 0.5, 0.1668], ["Si", 0.5, 0.8333, 0.1668], ["Si", 0.5, 0.3333, 0.1668], ["Si", 0.6667, 0.6667, 0.1668], ["Si", 0.8333, 0.0, 0.1668], ["Si", 0.6667, 0.1667, 0.1668], ["Si", 0.8333, 0.5, 0.1668], ["Si", 0.0, 0.8333, 0.1668], ["Si", 0.0, 0.3333, 0.1668], ["C", 1.0, 0.5, 0.1806], ["C", 0.1667, 0.8333, 0.1806], ["C", 0.0, 0.0, 0.1806], ["C", 0.1667, 0.3333, 0.1806], ["C", 0.3333, 0.6667, 0.1806], ["C", 0.3333, 0.1667, 0.1806], ["C", 0.5, 0.5, 0.1806], ["C", 0.6667, 0.8333, 0.1806], ["C", 0.5, 1.0, 0.1806], ["C", 0.6667, 0.3333, 0.1806], ["C", 0.8333, 0.6667, 0.1806], ["C", 0.8333, 0.1667, 0.1806], ["Si", 1.0, 0.5, 0.2224], ["Si", 0.1667, 0.8333, 0.2224], ["Si", 0.0, 0.0, 0.2224], ["Si", 0.1667, 0.3333, 0.2224], ["Si", 0.3333, 0.6667, 0.2224], ["Si", 0.3333, 0.1667, 0.2224], ["Si", 0.5, 0.5, 0.2224], ["Si", 0.6667, 0.8333, 0.2224], ["Si", 0.5, 1.0, 0.2224], ["Si", 0.6667, 0.3333, 0.2224], ["Si", 0.8333, 0.6667, 0.2224], ["Si", 0.8333, 0.1667, 0.2224], ["C", 0.1667, 0.6667, 0.2364], ["C", 0.3333, 0.0, 0.2364], ["C", 0.1667, 0.1667, 0.2364], ["C", 0.3333, 0.5, 0.2364], ["C", 0.5, 0.8333, 0.2364], ["C", 0.5, 0.3333, 0.2364], ["C", 0.6667, 0.6667, 0.2364], ["C", 0.8333, 0.0, 0.2364], ["C", 0.6667, 0.1667, 0.2364], ["C", 0.8333, 0.5, 0.2364], ["C", 0.0, 0.8333, 0.2364], ["C", 0.0, 0.3333, 0.2364], ["H", 0.1667, 0.6667, 0.26], ["H", 0.3333, 0.0, 0.26], ["H", 0.1667, 0.1667, 0.26], ["H", 0.3333, 0.5, 0.26], ["H", 0.5, 0.8333, 0.26], ["H", 0.5, 0.3333, 0.26], ["H", 0.6667, 0.6667, 0.26], ["H", 0.8333, 0.0, 0.26], ["H", 0.6667, 0.1667, 0.26], ["H", 0.8333, 0.5, 0.26], ["H", 0.0, 0.8333, 0.26], ["H", 0.0, 0.3333, 0.26], ["O", 0.5023, 0.155, 0.6987], ["Ta", 0.305, 0.5204, 0.8184], ["Ta", 0.6346, 0.3317, 0.9188], ["O", 0.6418, 0.3103, 0.9625], ["O", 0.7493, 0.7014, 0.8016], ["O", 0.6831, 0.8634, 0.6426], ["Ta", 0.1917, 0.0302, 0.8455], ["O", 0.7445, 0.1605, 0.7497], ["O", 0.03, 0.0052, 0.9648], ["O", 0.16, 0.0188, 0.9172], ["O", 0.4522, 0.1302, 0.7908], ["O", 0.1882, 0.8436, 0.6416], ["O", 0.4779, 0.5106, 0.6421], ["O", 0.949, 0.3163, 0.7891], ["Ta", 0.9637, 0.306, 0.933], ["O", 0.316, 0.1782, 0.9669], ["O", 0.8104, 0.3115, 0.915], ["O", 0.0407, 0.1442, 0.7492], ["Ta", 0.5261, 0.0806, 0.8233], ["O", 0.3652, 0.0105, 0.8496], ["Ta", 0.8282, 0.5124, 0.6662], ["O", 0.7458, 0.9215, 0.7705], ["Ta", 0.3583, 0.2467, 0.7837], ["O", 0.308, 0.8516, 0.6905], ["O", 0.8505, 0.714, 0.9655], ["O", 0.0029, 0.5282, 0.6411], ["O", 0.0238, 0.9985, 0.8666], ["O", 0.5982, 0.3865, 0.8797], ["Ta", 0.9189, 0.2795, 0.8306], ["O", 0.1979, 0.0994, 0.8077], ["O", 0.4026, 0.5119, 0.852], ["O", 0.2866, 0.3796, 0.7917], ["O", 0.7154, 0.0751, 0.6935], ["O", 0.6819, 0.9522, 0.908], ["O", 0.4815, 0.6445, 0.6942], ["O", 0.8427, 0.8313, 0.9148], ["O", 0.3437, 0.7974, 0.9134], ["O", 0.3155, 0.2128, 0.7453], ["O", 0.9157, 0.5962, 0.784], ["O", 0.5323, 0.1134, 0.9082], ["Ta", 0.6834, 0.8286, 0.8083], ["Ta", 0.4252, 0.3997, 0.8827], ["O", 0.5101, 0.9903, 0.9643], ["Ta", 0.2154, 0.2057, 0.9345], ["O", 0.6988, 0.388, 0.7451], ["Ta", 0.8478, 0.9873, 0.8809], ["Ta", 0.1752, 0.6593, 0.9352], ["O", 0.2971, 0.3492, 0.6969], ["O", 0.1519, 0.3135, 0.9635], ["O", 0.2018, 0.0383, 0.6953], ["O", 0.7314, 0.8627, 0.8517], ["O", 0.6884, 0.531, 0.6898], ["O", 0.1818, 0.3548, 0.6413], ["Ta", 0.6918, 0.2143, 0.7137], ["Nb", 0.8805, 0.1265, 0.7698], ["O", 0.875, 0.1619, 0.8671], ["Ta", 0.3226, 0.4917, 0.6682], ["O", 0.0141, 0.4949, 0.9638], ["Ta", 0.1614, 0.17, 0.7127], ["Ta", 0.038, 0.6392, 0.8169], ["O", 0.8318, 0.3706, 0.6937], ["Ta", 0.8339, 0.0227, 0.6668], ["O", 0.7286, 0.5325, 0.9263], ["Nb", 0.5244, 0.956, 0.9239], ["O", 0.6528, 0.8103, 0.9629], ["O", 0.2112, 0.6384, 0.811], ["O", 0.9768, 0.0055, 0.6418], ["O", 0.9414, 0.482, 0.8407], ["O", 0.6923, 0.3571, 0.6411], ["O", 0.151, 0.8109, 0.9647], ["O", 0.0025, 0.1469, 0.6915], ["Ta", 0.1698, 0.6848, 0.6708], ["O", 0.4856, 0.0149, 0.6424], ["O", 0.3139, 0.6558, 0.6416], ["O", 0.0463, 0.7142, 0.9162], ["O", 0.4283, 0.2892, 0.9211], ["O", 0.0864, 0.8139, 0.8355], ["O", 0.5489, 0.4102, 0.7924], ["O", 0.5301, 0.5958, 0.9056], ["O", 0.7076, 0.2315, 0.833], ["O", 0.5621, 0.9375, 0.8151], ["O", 0.8686, 0.0822, 0.8127], ["O", 0.3113, 0.6658, 0.9648], ["O", 0.1206, 0.3798, 0.838], ["O", 0.3089, 0.2189, 0.8613], ["O", 0.8378, 0.1661, 0.6406], ["O", 0.6733, 0.6422, 0.7445], ["O", 0.801, 0.8631, 0.6961], ["O", 0.9997, 0.6557, 0.6886], ["O", 0.8454, 0.1894, 0.9653], ["Nb", 0.0103, 0.8502, 0.9347], ["O", 0.1141, 0.4876, 0.9152], ["O", 0.333, 0.1543, 0.6422], ["Ta", 0.6611, 0.6777, 0.7044], ["Ta", 0.7179, 0.5294, 0.7707], ["O", 0.9955, 0.1591, 0.9184], ["O", 0.834, 0.6602, 0.6406], ["O", 0.5258, 0.5215, 0.965], ["Ta", 0.6583, 0.66, 0.9363], ["Ta", 0.359, 0.0332, 0.6707], ["O", 0.2565, 0.3524, 0.9064], ["O", 0.1942, 0.5406, 0.6895], ["O", 0.4869, 0.6769, 0.8047]]}, "structure_after_r2scan": {"lattice_angstrom": [[9.228, 5.328, 0.0], [-9.228, 5.328, 0.0], [0.0, 0.0, 45.278]], "sites_fractional": [["Si", 0.0004, 0.5045, 0.6041], ["Si", 0.1695, 0.8366, 0.6048], ["Si", 0.996, 0.001, 0.6058], ["Si", 0.1673, 0.3355, 0.6049], ["Si", 0.3312, 0.6661, 0.6048], ["Si", 0.3327, 0.1659, 0.6057], ["Si", 0.4972, 0.5027, 0.6058], ["Si", 0.6685, 0.8385, 0.606], ["Si", 0.4988, 0.003, 0.6056], ["Si", 0.6698, 0.3369, 0.6047], ["Si", 0.8336, 0.668, 0.6045], ["Si", 0.8339, 0.1677, 0.6045], ["C", 0.1673, 0.6693, 0.5909], ["C", 0.3337, 0.002, 0.5907], ["C", 0.1661, 0.1674, 0.5923], ["C", 0.3326, 0.5016, 0.5906], ["C", 0.4991, 0.8349, 0.5926], ["C", 0.4999, 0.3355, 0.5927], ["C", 0.6659, 0.6691, 0.5923], ["C", 0.8326, 0.0016, 0.5902], ["C", 0.6665, 0.1681, 0.5917], ["C", 0.8341, 0.5022, 0.5901], ["C", 0.0013, 0.836, 0.5921], ["C", 0.0005, 0.3364, 0.5918], ["Si", 0.1668, 0.6671, 0.5494], ["Si", 0.3333, 0.0003, 0.5495], ["Si", 0.1664, 0.1665, 0.5501], ["Si", 0.3332, 0.5003, 0.5494], ["Si", 0.4999, 0.8336, 0.5502], ["Si", 0.4998, 0.3337, 0.5502], ["Si", 0.6663, 0.6671, 0.5501], ["Si", 0.8331, 0.9999, 0.5494], ["Si", 0.6664, 0.1665, 0.5498], ["Si", 0.8335, 0.5002, 0.5492], ["Si", 0.0004, 0.834, 0.55], ["Si", 0.0001, 0.3338, 0.5498], ["C", 0.1667, 0.5, 0.5359], ["C", 0.3333, 0.8333, 0.5359], ["C", 0.1667, 1.0, 0.5359], ["C", 0.3333, 0.3333, 0.5359], ["C", 0.5, 0.6667, 0.5359], ["C", 0.5, 0.1667, 0.5359], ["C", 0.6667, 0.5, 0.5359], ["C", 0.8333, 0.8333, 0.5359], ["C", 0.6667, 1.0, 0.5359], ["C", 0.8333, 0.3333, 0.5359], ["C", 0.0, 0.6667, 0.5359], ["C", 0.0, 0.1667, 0.5359], ["Si", 0.1667, 0.5, 0.494], ["Si", 0.3333, 0.8333, 0.494], ["Si", 0.1667, 1.0, 0.494], ["Si", 0.3333, 0.3333, 0.494], ["Si", 0.5, 0.6667, 0.494], ["Si", 0.5, 0.1667, 0.494], ["Si", 0.6667, 0.5, 0.494], ["Si", 0.8333, 0.8333, 0.494], ["Si", 0.6667, 1.0, 0.494], ["Si", 0.8333, 0.3333, 0.494], ["Si", 0.0, 0.6667, 0.494], ["Si", 0.0, 0.1667, 0.494], ["C", 0.1667, 0.6667, 0.4801], ["C", 0.3333, 0.0, 0.4801], ["C", 0.1667, 0.1667, 0.4801], ["C", 0.3333, 0.5, 0.4801], ["C", 0.5, 0.8333, 0.4801], ["C", 0.5, 0.3333, 0.4801], ["C", 0.6667, 0.6667, 0.4801], ["C", 0.8333, 0.0, 0.4801], ["C", 0.6667, 0.1667, 0.4801], ["C", 0.8333, 0.5, 0.4801], ["C", 0.0, 0.8333, 0.4801], ["C", 0.0, 0.3333, 0.4801], ["Si", 0.1667, 0.6667, 0.4384], ["Si", 0.3333, 0.0, 0.4384], ["Si", 0.1667, 0.1667, 0.4384], ["Si", 0.3333, 0.5, 0.4384], ["Si", 0.5, 0.8333, 0.4384], ["Si", 0.5, 0.3333, 0.4384], ["Si", 0.6667, 0.6667, 0.4384], ["Si", 0.8333, 0.0, 0.4384], ["Si", 0.6667, 0.1667, 0.4384], ["Si", 0.8333, 0.5, 0.4384], ["Si", 0.0, 0.8333, 0.4384], ["Si", 0.0, 0.3333, 0.4384], ["C", 1.0, 0.5, 0.4246], ["C", 0.1667, 0.8333, 0.4246], ["C", 0.0, 0.0, 0.4246], ["C", 0.1667, 0.3333, 0.4246], ["C", 0.3333, 0.6667, 0.4246], ["C", 0.3333, 0.1667, 0.4246], ["C", 0.5, 0.5, 0.4246], ["C", 0.6667, 0.8333, 0.4246], ["C", 0.5, 1.0, 0.4246], ["C", 0.6667, 0.3333, 0.4246], ["C", 0.8333, 0.6667, 0.4246], ["C", 0.8333, 0.1667, 0.4246], ["Si", 1.0, 0.5, 0.3828], ["Si", 0.1667, 0.8333, 0.3828], ["Si", 0.0, 0.0, 0.3828], ["Si", 0.1667, 0.3333, 0.3828], ["Si", 0.3333, 0.6667, 0.3828], ["Si", 0.3333, 0.1667, 0.3828], ["Si", 0.5, 0.5, 0.3828], ["Si", 0.6667, 0.8333, 0.3828], ["Si", 0.5, 1.0, 0.3828], ["Si", 0.6667, 0.3333, 0.3828], ["Si", 0.8333, 0.6667, 0.3828], ["Si", 0.8333, 0.1667, 0.3828], ["C", 0.1667, 0.6667, 0.3689], ["C", 0.3333, 0.0, 0.3689], ["C", 0.1667, 0.1667, 0.3689], ["C", 0.3333, 0.5, 0.3689], ["C", 0.5, 0.8333, 0.3689], ["C", 0.5, 0.3333, 0.3689], ["C", 0.6667, 0.6667, 0.3689], ["C", 0.8333, 0.0, 0.3689], ["C", 0.6667, 0.1667, 0.3689], ["C", 0.8333, 0.5, 0.3689], ["C", 0.0, 0.8333, 0.3689], ["C", 0.0, 0.3333, 0.3689], ["H", 0.1667, 0.6667, 0.3452], ["H", 0.3333, 0.0, 0.3452], ["H", 0.1667, 0.1667, 0.3452], ["H", 0.3333, 0.5, 0.3452], ["H", 0.5, 0.8333, 0.3452], ["H", 0.5, 0.3333, 0.3452], ["H", 0.6667, 0.6667, 0.3452], ["H", 0.8333, 0.0, 0.3452], ["H", 0.6667, 0.1667, 0.3452], ["H", 0.8333, 0.5, 0.3452], ["H", 0.0, 0.8333, 0.3452], ["H", 0.0, 0.3333, 0.3452], ["Si", 0.0005, 0.4965, 1.0], ["Si", 0.165, 0.8281, 0.001], ["Si", 0.0045, 0.999, 0.0002], ["Si", 0.1639, 0.3276, 0.9999], ["Si", 0.3306, 0.6638, 0.0005], ["Si", 0.3313, 0.1661, 0.002], ["Si", 0.503, 0.4991, 0.0004], ["Si", 0.6632, 0.8268, 0.9983], ["Si", 0.5014, 0.9964, 0.0006], ["Si", 0.6611, 0.3266, 0.9982], ["Si", 0.8356, 0.6708, 0.0008], ["Si", 0.8334, 0.1662, 0.0005], ["C", 0.1649, 0.663, 0.0147], ["C", 0.3334, 0.9974, 0.0132], ["C", 0.165, 0.1653, 0.0153], ["C", 0.3326, 0.4966, 0.0127], ["C", 0.4994, 0.8294, 0.0137], ["C", 0.5003, 0.3319, 0.0141], ["C", 0.6674, 0.6658, 0.0144], ["C", 0.8326, 0.9963, 0.012], ["C", 0.6661, 0.1645, 0.0138], ["C", 0.8315, 0.4977, 0.0116], ["C", 0.0023, 0.8331, 0.0149], ["C", 0.0003, 0.3315, 0.0142], ["Si", 0.1661, 0.6659, 0.0559], ["Si", 0.3333, 0.9993, 0.0555], ["Si", 0.1659, 0.1666, 0.0561], ["Si", 0.333, 0.4991, 0.0552], ["Si", 0.5002, 0.8324, 0.0554], ["Si", 0.5006, 0.3335, 0.0556], ["Si", 0.6668, 0.6669, 0.0557], ["Si", 0.8329, 0.9989, 0.0549], ["Si", 0.6664, 0.1665, 0.0555], ["Si", 0.8326, 0.4993, 0.0548], ["Si", 0.0004, 0.8335, 0.056], ["Si", 0.0004, 0.3331, 0.0557], ["C", 0.1667, 0.5, 0.0694], ["C", 0.3333, 0.8333, 0.0694], ["C", 0.1667, 1.0, 0.0694], ["C", 0.3333, 0.3333, 0.0694], ["C", 0.5, 0.6667, 0.0694], ["C", 0.5, 0.1667, 0.0694], ["C", 0.6667, 0.5, 0.0694], ["C", 0.8333, 0.8333, 0.0694], ["C", 0.6667, 1.0, 0.0694], ["C", 0.8333, 0.3333, 0.0694], ["C", 0.0, 0.6667, 0.0694], ["C", 0.0, 0.1667, 0.0694], ["Si", 0.1667, 0.5, 0.1112], ["Si", 0.3333, 0.8333, 0.1112], ["Si", 0.1667, 1.0, 0.1112], ["Si", 0.3333, 0.3333, 0.1112], ["Si", 0.5, 0.6667, 0.1112], ["Si", 0.5, 0.1667, 0.1112], ["Si", 0.6667, 0.5, 0.1112], ["Si", 0.8333, 0.8333, 0.1112], ["Si", 0.6667, 1.0, 0.1112], ["Si", 0.8333, 0.3333, 0.1112], ["Si", 0.0, 0.6667, 0.1112], ["Si", 0.0, 0.1667, 0.1112], ["C", 0.1667, 0.6667, 0.1251], ["C", 0.3333, 0.0, 0.1251], ["C", 0.1667, 0.1667, 0.1251], ["C", 0.3333, 0.5, 0.1251], ["C", 0.5, 0.8333, 0.1251], ["C", 0.5, 0.3333, 0.1251], ["C", 0.6667, 0.6667, 0.1251], ["C", 0.8333, 0.0, 0.1251], ["C", 0.6667, 0.1667, 0.1251], ["C", 0.8333, 0.5, 0.1251], ["C", 0.0, 0.8333, 0.1251], ["C", 0.0, 0.3333, 0.1251], ["Si", 0.1667, 0.6667, 0.1668], ["Si", 0.3333, 0.0, 0.1668], ["Si", 0.1667, 0.1667, 0.1668], ["Si", 0.3333, 0.5, 0.1668], ["Si", 0.5, 0.8333, 0.1668], ["Si", 0.5, 0.3333, 0.1668], ["Si", 0.6667, 0.6667, 0.1668], ["Si", 0.8333, 0.0, 0.1668], ["Si", 0.6667, 0.1667, 0.1668], ["Si", 0.8333, 0.5, 0.1668], ["Si", 0.0, 0.8333, 0.1668], ["Si", 0.0, 0.3333, 0.1668], ["C", 1.0, 0.5, 0.1806], ["C", 0.1667, 0.8333, 0.1806], ["C", 0.0, 0.0, 0.1806], ["C", 0.1667, 0.3333, 0.1806], ["C", 0.3333, 0.6667, 0.1806], ["C", 0.3333, 0.1667, 0.1806], ["C", 0.5, 0.5, 0.1806], ["C", 0.6667, 0.8333, 0.1806], ["C", 0.5, 1.0, 0.1806], ["C", 0.6667, 0.3333, 0.1806], ["C", 0.8333, 0.6667, 0.1806], ["C", 0.8333, 0.1667, 0.1806], ["Si", 1.0, 0.5, 0.2224], ["Si", 0.1667, 0.8333, 0.2224], ["Si", 0.0, 0.0, 0.2224], ["Si", 0.1667, 0.3333, 0.2224], ["Si", 0.3333, 0.6667, 0.2224], ["Si", 0.3333, 0.1667, 0.2224], ["Si", 0.5, 0.5, 0.2224], ["Si", 0.6667, 0.8333, 0.2224], ["Si", 0.5, 1.0, 0.2224], ["Si", 0.6667, 0.3333, 0.2224], ["Si", 0.8333, 0.6667, 0.2224], ["Si", 0.8333, 0.1667, 0.2224], ["C", 0.1667, 0.6667, 0.2364], ["C", 0.3333, 0.0, 0.2364], ["C", 0.1667, 0.1667, 0.2364], ["C", 0.3333, 0.5, 0.2364], ["C", 0.5, 0.8333, 0.2364], ["C", 0.5, 0.3333, 0.2364], ["C", 0.6667, 0.6667, 0.2364], ["C", 0.8333, 0.0, 0.2364], ["C", 0.6667, 0.1667, 0.2364], ["C", 0.8333, 0.5, 0.2364], ["C", 0.0, 0.8333, 0.2364], ["C", 0.0, 0.3333, 0.2364], ["H", 0.1667, 0.6667, 0.26], ["H", 0.3333, 0.0, 0.26], ["H", 0.1667, 0.1667, 0.26], ["H", 0.3333, 0.5, 0.26], ["H", 0.5, 0.8333, 0.26], ["H", 0.5, 0.3333, 0.26], ["H", 0.6667, 0.6667, 0.26], ["H", 0.8333, 0.0, 0.26], ["H", 0.6667, 0.1667, 0.26], ["H", 0.8333, 0.5, 0.26], ["H", 0.0, 0.8333, 0.26], ["H", 0.0, 0.3333, 0.26], ["O", 0.5028, 0.1487, 0.6976], ["Ta", 0.302, 0.4949, 0.8172], ["Ta", 0.6355, 0.3195, 0.9191], ["O", 0.6425, 0.3049, 0.9624], ["O", 0.7478, 0.6789, 0.8016], ["O", 0.6809, 0.859, 0.6419], ["Ta", 0.1899, 0.0089, 0.8459], ["O", 0.7401, 0.1376, 0.7486], ["O", 0.032, 0.0009, 0.9642], ["O", 0.1557, 0.0073, 0.9165], ["O", 0.4492, 0.1017, 0.7891], ["O", 0.1894, 0.8386, 0.6413], ["O", 0.4751, 0.5051, 0.6418], ["O", 0.9438, 0.2871, 0.7883], ["Ta", 0.9669, 0.2981, 0.9332], ["O", 0.3185, 0.1738, 0.9668], ["O", 0.8155, 0.3074, 0.9146], ["O", 0.0331, 0.117, 0.7482], ["Ta", 0.5216, 0.0541, 0.8223], ["O", 0.3651, 0.9918, 0.8492], ["Ta", 0.8276, 0.508, 0.6661], ["O", 0.7362, 0.8928, 0.7692], ["Ta", 0.3543, 0.2188, 0.7834], ["O", 0.3111, 0.8449, 0.6898], ["O", 0.8471, 0.7071, 0.965], ["O", 0.0027, 0.5248, 0.6407], ["O", 0.0189, 0.9765, 0.8657], ["O", 0.5988, 0.3725, 0.8796], ["Ta", 0.9149, 0.2534, 0.83], ["O", 0.194, 0.0724, 0.8074], ["O", 0.3998, 0.4892, 0.8509], ["O", 0.2863, 0.3556, 0.7904], ["O", 0.7146, 0.0694, 0.6924], ["O", 0.6745, 0.9281, 0.9063], ["O", 0.4788, 0.6314, 0.6947], ["O", 0.8417, 0.8169, 0.9141], ["O", 0.343, 0.7911, 0.9132], ["O", 0.3119, 0.1896, 0.7449], ["O", 0.9141, 0.5723, 0.7842], ["O", 0.5431, 0.1009, 0.9085], ["Ta", 0.6796, 0.8056, 0.8077], ["Ta", 0.4237, 0.3812, 0.8824], ["O", 0.508, 0.9864, 0.9645], ["Ta", 0.2124, 0.192, 0.935], ["O", 0.6975, 0.3684, 0.7447], ["Ta", 0.841, 0.9617, 0.8807], ["Ta", 0.1743, 0.6508, 0.9353], ["O", 0.2935, 0.3359, 0.6965], ["O", 0.1483, 0.3069, 0.963], ["O", 0.1969, 0.0253, 0.6937], ["O", 0.7277, 0.8385, 0.8511], ["O", 0.6877, 0.5289, 0.6891], ["O", 0.18, 0.3491, 0.6411], ["Ta", 0.6895, 0.2066, 0.7138], ["Nb", 0.8721, 0.0996, 0.7686], ["O", 0.8688, 0.1358, 0.8658], ["Ta", 0.3204, 0.4818, 0.6684], ["O", 0.0153, 0.4919, 0.9634], ["Ta", 0.1582, 0.1551, 0.7122], ["Ta", 0.0366, 0.6155, 0.8172], ["O", 0.8271, 0.3612, 0.6929], ["Ta", 0.8307, 0.0148, 0.6664], ["O", 0.7262, 0.5228, 0.9256], ["Nb", 0.526, 0.941, 0.9251], ["O", 0.648, 0.804, 0.9619], ["O", 0.2056, 0.6097, 0.8092], ["O", 0.9741, 0.9985, 0.6413], ["O", 0.9409, 0.4551, 0.8403], ["O", 0.6935, 0.3544, 0.6406], ["O", 0.1485, 0.8057, 0.9644], ["O", 0.0025, 0.1374, 0.6908], ["Ta", 0.1701, 0.6781, 0.6706], ["O", 0.4866, 0.0103, 0.6418], ["O", 0.3126, 0.6495, 0.6414], ["O", 0.0459, 0.7059, 0.9155], ["O", 0.4258, 0.2683, 0.9201], ["O", 0.089, 0.7919, 0.8354], ["O", 0.5463, 0.382, 0.7926], ["O", 0.5281, 0.5795, 0.9047], ["O", 0.7039, 0.2065, 0.8306], ["O", 0.5538, 0.9084, 0.8139], ["O", 0.8576, 0.052, 0.8114], ["O", 0.3136, 0.6633, 0.9646], ["O", 0.1173, 0.3507, 0.8363], ["O", 0.3077, 0.2002, 0.8605], ["O", 0.8383, 0.1605, 0.6403], ["O", 0.6707, 0.6185, 0.7456], ["O", 0.7945, 0.8524, 0.6958], ["O", 0.9999, 0.6495, 0.6884], ["O", 0.8425, 0.1829, 0.9647], ["Nb", 0.0092, 0.8386, 0.9354], ["O", 0.1193, 0.4811, 0.915], ["O", 0.3335, 0.1494, 0.6418], ["Ta", 0.6581, 0.6688, 0.7063], ["Ta", 0.7155, 0.5075, 0.7717], ["O", 0.9922, 0.1494, 0.9177], ["O", 0.8348, 0.6552, 0.6403], ["O", 0.5223, 0.5121, 0.9645], ["Ta", 0.6538, 0.6478, 0.9359], ["Ta", 0.3588, 0.0257, 0.6698], ["O", 0.2558, 0.337, 0.9063], ["O", 0.1913, 0.5316, 0.689], ["O", 0.4846, 0.65, 0.8031]]}, "definitions": "The barrier for holes is the channel's valence edge less the insulator's, and that for electrons is the insulator's conduction edge less the channel's. By our own rule, the glass's valence edge passes over one filled level for every 20 anions, which in oxides usually puts it 0.2 to 0.7 eV under the highest, and with nitrogen can put it further. Its conduction edge passes over up to as many empty levels that are spread over fewer than ten atoms.", "run_times": ["r²SCAN and HSE06 on the channel's crystal (8 atoms): 8 s on 16 vCPUs (Intel Xeon).", "melt, quench and vibrations of the glass with PET-MAD, 6 runs (98 atoms): 965 to 2,458 s each on 4 vCPUs (AMD EPYC, Intel Xeon).", "r²SCAN relaxation of the glass in the DFT code, 6 runs (98 atoms): 195 to 579 s each on 16 vCPUs (AMD EPYC, Intel Xeon).", "levels of the glass in the DFT code, once with HSE06 and twice with dielectric-dependent PBE0, 6 runs (98 atoms): 255 to 442 s each on 16 vCPUs (AMD EPYC, Intel Xeon).", "melt and quench of the insulator on the channel with PET-MAD, 10 runs (271 atoms): 1,067 to 1,837 s each on 16 vCPUs (AMD EPYC).", "r²SCAN relaxation of the stack in the DFT code, 10 runs (367 atoms): 214 to 803 s each on 16 vCPUs (AMD EPYC, Intel Xeon)."]}